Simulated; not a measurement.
{"formula": "Cu2Ag3Au2", "space_group": "Cmmm", "property": "Bader charges", "method": {"name": "r²SCAN, with Bader's analysis of the density", "program": "our DFT code", "known_error": "In our tests on over 100 crystals, our DFT code's and VASP's mean charges of an element differed by 0.01 e in the median, and by about 0.3 e at most, in perchlorates, where our DFT code's match a calculation with all the electrons."}, "notes": ["A Bader charge is not an oxidation state: in a salt it's usually smaller, and in an alloy it also counts how the atoms share the space.", "Our own script averages the atoms' charges, and gives any maximum of the density on a bond between two like atoms of a non-metal or metalloid to those atoms.", "Electrons between the atoms, as in an electride, count as an atom's unless the density has a maximum there.", "The values leave out spin–orbit coupling."], "structure": {"cell": {"a": 4.133, "b": 18.933, "c": 2.821}, "sites": [["Cu", "4i", 0, 0.2153, 0], ["Ag", "2c", 0.5, 0, 0.5], ["Ag", "4i", 0, 0.0758, 0], ["Au", "4j", 0, 0.3397, 0.5]], "relaxed_in": "r²SCAN", "starting_structure": "a calculated one from the Alexandria database"}, "values": {"mean_charges_e": {"Cu": 0.27, "Ag": 0.07, "Au": -0.38}, "mean_basin_volumes_Å3": {"Cu": 11.3, "Ag": 16.5, "Au": 19.1}}, "ground_state": {"method": "r²SCAN", "program": "our DFT code", "energy_above_hull_meV_per_atom": 39, "magnetic_order": "none"}, "run_times": {"this_property": ["Our DFT code, r²SCAN single point with Bader charges (7 atoms, 832 k-points): 37 s on 4 vCPUs (AMD EPYC)."]}}